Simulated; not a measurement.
{"formula": "La4Re6O19", "space_group": "I23", "property": "orbital make-up of the electronic states", "method": {"name": "r²SCAN, with Löwdin's projections of the states", "program": "our DFT code", "known_error": "In our tests on 61 crystals, our DFT code and VASP agreed within 0.05 eV on a centre and 1 point on a share nine times in ten, but another choice of orbitals often changes a share by 10 to 60% of itself, and typically moves a centre by 0.1 eV, or by 0.3 for an early metal's d and 0.7 for a metal's p."}, "notes": ["Our DFT code projects the states on free atoms' orbitals, made orthogonal by Löwdin's method, and our own script averages over energy, so counts and shares are approximate.", "A shell's centre is the mean energy of the middle 80% of its filled states, over all its element's atoms, and its marks are the means around their 10% and 90% points. Its count includes its share of the bonds, so a formally empty shell has one too.", "What a shell has below the lowest energy that is counted, as in the 2s bands of N, O and F, is left out, so its count can be short.", "Energies are from the Fermi level, and states are counted down to −12 eV. A shell may have gaps between its marks, so its centre is a mean and needn't be a level. Weight in a distant band can pull a mark far out, and the centre too.", "Densities of states are of both spins, and are converged to about 5%, except beside narrow peaks and in dips. Those at the Fermi level are averaged over about 0.1 eV, so beside a steep edge they take in its tail.", "The rest of the states lies in shells that aren't named, such as most elements' outer s, or in no orbital, as between the atoms. Most metals' empty p shells aren't projected on, so their neighbours' counts and shares take in part of that weight.", "The d shell of La is wide enough to take in part of the neighbours' states, so its weight in the filled states and at the Fermi level can be too high.", "The f shell of La is empty in the free atom, so its count is mixed in from other states, and its weight in the filled states and at the Fermi level depends much on the projection.", "These states are calculated without spin–orbit coupling, which would split Re 5d.", "The remaining notes are on the crystal's structure and ground state.", "Without a U, r²SCAN can turn an insulating oxide or halide with moments into a metal.", "The magnetic orders were compared without spin–orbit coupling, which is strong on Re, and can change which is lowest.", "r²SCAN can give a metal moments that are too large, or that the real one lacks, and can choose the wrong order."], "structure": {"cell": {"a": 9.054}, "sites": [["La", "8c", 0.1586, 0.1586, 0.1586], ["Re", "12e", 0.3676, 0.5, 0], ["O", "2a", 0, 0, 0], ["O", "12d", 0.3225, 0, 0], ["O", "24f", 0.0198, 0.3436, 0.7161]], "relaxed_in": "r²SCAN", "starting_structure": "a calculated one from the Materials Project"}, "values": {"filled_shells": {"La 5d": {"electrons_per_atom": 1.0, "centre_eV": -5.38, "lower_mark_eV": -8.0, "upper_mark_eV": -2.7}, "La 4f": {"electrons_per_atom": 0.2, "centre_eV": -4.15, "lower_mark_eV": -6.9, "upper_mark_eV": -1.4}, "Re 5d": {"electrons_per_atom": 4.5, "centre_eV": -5.15, "lower_mark_eV": -8.3, "upper_mark_eV": -0.8}, "O 2p": {"electrons_per_atom": 4.8, "centre_eV": -5.29, "lower_mark_eV": -8.0, "upper_mark_eV": -3.1}}, "states_at_the_fermi_level_per_eV_per_atom": 0.086, "mean_states_per_eV_per_atom_in_ranges_from_the_fermi_level": {"−1.5 to 0 eV": 0.23, "−0.3 to 0 eV": 0.14, "0 to 0.3 eV": 0.2, "0 to 1.5 eV": 0.32}, "shares_at_the_fermi_level_percent": {"Re 5d": 67, "O 2p": 27, "La 5d": 3, "La 4f": 1, "the rest": 3}, "states_at_the_fermi_level_per_eV_per_atom_of_its_element": {"La 5d": 0.017, "La 4f": 0.007, "Re 5d": 0.28, "O 2p": 0.036}}, "ground_state": {"method": "r²SCAN", "program": "our DFT code", "energy_above_hull_meV_per_atom": 0, "magnetic_order": "antiferromagnetic"}, "notes_on_the_results": {"notes": ["Within 1.5 eV of the Fermi level the density of states, per eV and atom and averaged over about 0.1 eV, is highest (0.79) at −1.05 eV. It stays above half of that from −1.23 to −0.93 eV. Within 1.5 eV of the Fermi level it is lowest (0.001) at the upper end of that range."]}, "run_times": {"this_property": ["Our DFT code, r²SCAN single point with density of states (29 atoms, 6×6×6 k-mesh, 10×10×10 k-mesh for the density of states, spin-polarised): 6.6 min on 16 vCPUs (AMD EPYC)."]}}